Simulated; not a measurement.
{"material": "amorphous SiO₂/largely crystalline HfO₂ with an oxide layer of 75% Lu and 25% Ca", "family": "dipole layers between amorphous silica and largely crystalline hafnia", "design": {"dopant": "Ca", "codopant": "Lu", "share": 75}, "added_cations_1e14_per_cm2": {"Ca": 1.81, "Lu": 5.44}, "method": "Learned potentials made this structure. NEP89 quenched the two films, and PET-MAD relaxed them, and then, with every mass set to 25 u, melted the middle of the stack at 5000 K, held it at 3200 K for 4.5 ps, cooled it to 1400 K in 9 ps and then to 100 K, and relaxed it. r²SCAN at 500 eV (PAW, Γ point, dipole correction) then relaxed it for up to 12 steps, towards 0.12 eV/Å. Atoms tagged 0 stayed where the potentials put them, and those tagged 2 moved as one body. The undoped stacks' and crystalline oxides' values were calculated beforehand in the DFT code, with the same PAW files. A threshold shift is the vacuum step of a blank, which is the same stack with a layer of HfO₂, less this stack's.", "check_against_measurements": "This method missed its check: for six elements, differences between mean shifts were 0.32 V off, where 0.25 was allowed and predicting no change gives 0.44. That supports a large change's direction, and not its size. The other quantities are unchecked. No measured shift was compared for Ca. No measured shift was compared for Lu.", "limits": "There is no silicon channel, gate metal or fixed charge, and the layer was put at the interface by hand. The potentials have no explicit long-range electrostatics. PET-MAD's energies favour large dipoles more than r²SCAN's do, so it probably exaggerates differences between layers. The slab's free faces can set its gap. The melt's height is fixed by an assumed volume for each oxide, which the added thickness mostly repeats.", "note": "This is one small glass. Its step scatters from glass to glass by 0.6 to 1.2 V, depending on the layer, so only the mean of many is a prediction. A state's shares are as the DFT code divides it among the atoms, and another division would give other shares.", "zero_of_the_shifts": "The blank only adds HfO₂ to HfO₂, which should shift nothing, yet its vacuum step lies 0.26 ± 0.05 V from that of the stack with no layer, for an unknown cause. So the zero of these shifts is unsure by about that much, and those from the blank were mostly more negative than the measured ones.", "threshold_shift_of_all_cells_V": {"mean": -0.442, "standard_error": 0.078, "cells": 128, "mean_from_the_stack_with_no_layer": -0.178}, "r2SCAN": {"vacuum_step_hafnia_less_silica_eV": -0.554, "slab_gap_eV": 3.945, "highest_filled_state_shares": {"O": 0.85, "Si": 0.0, "Hf": 0.02, "Lu": 0.12, "Ca": 0.01}, "lowest_empty_state_shares": {"O": 0.64, "Si": 0.1, "Hf": 0.08, "Lu": 0.17, "Ca": 0.02}, "threshold_shift_V": -0.939, "largest_force_left_eV_per_angstrom": 1.129, "dopants": {"Ca": {"effective_coordination_number": 4.82, "oxygen_bond_angstrom": 2.331, "share_of_its_oxygens_on_Si": 0.44, "share_of_its_oxygens_on_Hf": 0.11}, "Lu": {"effective_coordination_number": 4.61, "oxygen_bond_angstrom": 2.178, "share_of_its_oxygens_on_Si": 0.15, "share_of_its_oxygens_on_Hf": 0.65}}, "Si_O_Si_bridges": 46, "oxygens_on_one_Si": 4, "O_O_bonds": 0}, "HSE06_on_that_structure": {"vacuum_step_hafnia_less_silica_eV": -0.612, "slab_gap_eV": 4.986}, "structure_from_the_learned_potentials": {"cell_angstrom": [10.5, 10.5, 29.0], "elements": "O Si Si O O Si Si O O Si O O Si O O O O O Si O O O O O O O O O Si O O Si O O O Si Si O O O Si O O O Si O O Si O O Si Si Si O Si O O O O Si O O Si Si Si O Si Si O O O O Hf Hf O Hf Hf O O O Hf Hf O O O O O O O O O O Hf O O O Hf Hf Hf O O O O O O Hf O Hf O O O O O O O O O Hf Hf Hf O O O Hf O O O Hf O O Hf Hf Hf O O Hf O O Hf O O Hf O Hf O Lu Lu O O O Lu O Lu O O Lu O Ca O Ca Lu O O", "tags": "1000101111101001001100001010101011101111000010000101110001101010001001101211121122121222121222211212211122211212112222212111111212112122221111221111111111111111111", "positions_angstrom": [[0.031, 10.478, 10.172], [2.773, 7.508, 6.13], [5.548, 6.995, 6.934], [3.584, 1.217, 7.875], [2.604, 1.686, 10.278], [3.217, 6.475, 8.64], [10.466, 4.793, 10.539], [2.691, 3.557, 12.319], [4.37, 10.335, 10.287], [4.701, 10.148, 11.913], [8.332, 2.466, 9.31], [2.497, 7.604, 7.729], [1.82, 2.681, 11.26], [8.548, 8.969, 5.972], [0.393, 4.509, 6.708], [0.53, 10.167, 13.167], [6.854, 7.806, 7.446], [10.115, 5.268, 9.071], [3.918, 1.205, 9.489], [4.402, 8.637, 12.417], [9.142, 8.653, 8.542], [6.147, 5.694, 6.172], [2.276, 0.732, 5.742], [8.913, 0.657, 7.509], [1.128, 3.743, 10.282], [10.33, 0.14, 5.364], [6.417, 9.825, 16.32], [8.212, 4.478, 7.415], [0.066, 0.306, 11.798], [4.796, 1.503, 5.592], [9.187, 4.086, 11.271], [2.027, 4.667, 6.662], [2.829, 6.757, 10.171], [8.915, 0.274, 12.088], [5.113, 2.261, 9.842], [0.05, 9.358, 8.962], [5.371, 3.854, 9.628], [4.216, 0.841, 12.843], [6.367, 10.259, 12.139], [1.901, 7.95, 12.302], [6.69, 4.342, 6.873], [7.545, 0.778, 5.248], [4.416, 7.71, 5.977], [2.776, 3.269, 6.252], [7.525, 0.498, 11.34], [5.593, 3.934, 8.015], [2.401, 5.958, 5.694], [9.656, 5.201, 7.524], [9.346, 6.672, 6.913], [7.292, 2.138, 11.65], [8.824, 0.057, 5.977], [3.958, 4.614, 12.157], [1.473, 7.264, 10.908], [0.759, 8.172, 9.813], [1.202, 10.078, 6.07], [2.55, 5.073, 8.15], [4.798, 6.534, 8.294], [0.483, 6.054, 11.388], [4.266, 4.642, 10.507], [6.364, 1.635, 6.005], [6.776, 4.33, 10.296], [6.475, 1.238, 7.588], [7.941, 3.303, 10.645], [3.366, 1.736, 6.359], [7.773, 1.135, 8.571], [0.888, 9.844, 7.66], [3.296, 7.65, 13.103], [8.456, 7.984, 7.238], [6.737, 3.186, 5.76], [3.628, 6.077, 12.785], [7.469, 0.116, 9.785], [1.851, 8.677, 5.476], [4.659, 3.111, 19.587], [4.566, 2.138, 23.326], [2.594, 1.007, 16.221], [7.987, 3.11, 19.631], [1.115, 8.376, 19.584], [2.815, 0.99, 23.75], [4.685, 1.649, 18.018], [10.137, 7.999, 15.371], [2.813, 10.055, 22.222], [6.319, 10.054, 22.221], [2.481, 5.015, 16.279], [4.566, 3.391, 21.744], [7.921, 4.476, 18.053], [6.318, 8.681, 23.691], [9.816, 8.68, 23.702], [8.077, 8.643, 21.739], [7.397, 2.365, 14.753], [2.814, 6.242, 23.751], [6.216, 9.776, 19.962], [4.566, 0.666, 21.935], [9.814, 4.8, 22.227], [8.066, 5.919, 21.931], [6.317, 0.989, 23.749], [0.973, 1.735, 18.036], [8.15, 8.303, 19.701], [4.566, 7.388, 23.323], [2.846, 5.599, 18.272], [1.058, 8.642, 21.739], [8.068, 3.393, 21.742], [9.928, 7.215, 19.875], [2.771, 7.186, 19.768], [6.377, 1.938, 19.804], [1.065, 0.67, 21.934], [2.813, 4.802, 22.229], [4.565, 5.916, 21.936], [1.024, 2.997, 19.715], [6.335, 4.511, 20.101], [6.318, 3.43, 23.697], [2.838, 1.995, 19.702], [8.068, 0.669, 21.931], [8.144, 9.65, 18.242], [1.062, 6.864, 17.84], [1.065, 3.391, 21.747], [2.812, 8.682, 23.691], [6.316, 6.241, 23.75], [8.068, 2.136, 23.324], [6.316, 4.803, 22.226], [6.289, 5.932, 18.116], [4.567, 8.641, 21.739], [1.044, 4.289, 18.218], [9.614, 10.479, 16.267], [6.306, 0.422, 18.185], [4.694, 4.514, 18.096], [8.289, 7.045, 18.044], [9.725, 1.961, 19.801], [8.068, 7.388, 23.322], [8.06, 1.79, 17.818], [9.812, 3.428, 23.701], [9.826, 0.464, 18.256], [2.84, 0.569, 18.178], [1.062, 7.389, 23.323], [2.868, 4.5, 20.051], [9.813, 6.237, 23.751], [9.816, 10.05, 22.224], [9.816, 0.985, 23.752], [1.064, 5.917, 21.935], [4.465, 8.368, 19.618], [1.144, 9.676, 18.026], [2.832, 9.752, 20.07], [9.835, 5.695, 18.405], [2.816, 3.431, 23.702], [1.065, 2.136, 23.329], [0.6, 1.852, 11.925], [8.304, 8.528, 16.352], [0.865, 6.388, 15.712], [5.193, 3.996, 12.943], [10.318, 2.691, 15.387], [6.459, 6.941, 16.311], [4.877, 8.332, 16.201], [6.29, 7.255, 19.645], [5.806, 2.158, 13.451], [9.754, 4.5, 20.079], [4.388, 7.026, 17.881], [1.61, 2.964, 16.329], [9.883, 9.759, 20.051], [9.255, 1.052, 14.356], [9.784, 5.235, 16.374], [1.152, 9.75, 15.333], [8.525, 3.379, 16.218], [3.151, 7.956, 14.697], [4.381, 9.588, 17.964]]}, "structure_after_r2SCAN": {"cell_angstrom": [10.5, 10.5, 29.0], "elements": "O Si Si O O Si Si O O Si O O Si O O O O O Si O O O O O O O O O Si O O Si O O O Si Si O O O Si O O O Si O O Si O O Si Si Si O Si O O O O Si O O Si Si Si O Si Si O O O O Hf Hf O Hf Hf O O O Hf Hf O O O O O O O O O O Hf O O O Hf Hf Hf O O O O O O Hf O Hf O O O O O O O O O Hf Hf Hf O O O Hf O O O Hf O O Hf Hf Hf O O Hf O O Hf O O Hf O Hf O Lu Lu O O O Lu O Lu O O Lu O Ca O Ca Lu O O", "tags": "1000101111101001001100001010101011101111000010000101110001101010001001101211121122121222121222211212211122211212112222212111111212112122221111221111111111111111111", "positions_angstrom": [[-0.133, 10.588, 10.003], [2.773, 7.508, 6.13], [5.548, 6.995, 6.934], [3.584, 1.217, 7.875], [2.67, 1.638, 10.297], [3.217, 6.475, 8.64], [10.472, 4.763, 10.527], [2.523, 3.396, 12.382], [4.349, 10.202, 10.152], [4.69, 9.84, 11.732], [8.324, 2.51, 9.255], [2.497, 7.604, 7.729], [1.731, 2.502, 11.256], [8.548, 8.969, 5.972], [0.393, 4.509, 6.708], [0.402, 9.446, 12.544], [6.854, 7.806, 7.446], [10.115, 5.268, 9.071], [3.947, 1.125, 9.466], [4.78, 8.187, 11.897], [9.142, 8.653, 8.542], [6.147, 5.694, 6.172], [2.276, 0.732, 5.742], [8.913, 0.657, 7.509], [1.002, 3.569, 10.305], [10.33, 0.14, 5.364], [7.256, 8.689, 15.259], [8.212, 4.478, 7.415], [-0.086, 0.156, 11.653], [4.796, 1.503, 5.592], [9.153, 4.168, 11.258], [2.027, 4.667, 6.662], [2.86, 6.71, 10.167], [8.813, 0.212, 12.074], [5.21, 2.105, 9.782], [0.05, 9.358, 8.962], [5.392, 3.712, 9.614], [3.845, 0.11, 12.858], [6.227, 10.39, 12.124], [2.235, 7.707, 12.331], [6.69, 4.342, 6.873], [7.545, 0.778, 5.248], [4.416, 7.71, 5.977], [2.776, 3.269, 6.252], [7.436, 0.624, 11.372], [5.593, 3.934, 8.015], [2.401, 5.958, 5.694], [9.656, 5.201, 7.524], [9.346, 6.672, 6.913], [7.378, 2.212, 11.636], [8.824, 0.057, 5.977], [4.001, 4.106, 12.146], [1.527, 7.253, 10.934], [0.824, 8.262, 9.908], [1.202, 10.078, 6.07], [2.55, 5.073, 8.15], [4.798, 6.534, 8.294], [0.568, 6.008, 11.356], [4.174, 4.307, 10.495], [6.364, 1.635, 6.005], [6.736, 4.332, 10.279], [6.475, 1.238, 7.588], [7.939, 3.327, 10.62], [3.366, 1.736, 6.359], [7.773, 1.135, 8.571], [0.888, 9.844, 7.66], [3.756, 7.268, 12.769], [8.456, 7.984, 7.238], [6.737, 3.186, 5.76], [3.9, 5.648, 12.684], [7.41, 0.171, 9.811], [1.851, 8.677, 5.476], [5.332, 2.04, 18.761], [5.26, 0.987, 22.503], [3.4, 0.476, 15.41], [8.679, 1.988, 18.811], [1.852, 7.291, 18.725], [3.509, -0.162, 22.927], [5.406, 0.63, 17.173], [10.782, 6.864, 14.493], [3.507, 8.904, 21.4], [7.012, 8.903, 21.398], [3.16, 3.914, 15.475], [5.26, 2.24, 20.921], [8.648, 3.385, 17.25], [7.012, 7.53, 22.868], [10.51, 7.529, 22.879], [8.771, 7.492, 20.916], [7.262, 1.509, 14.461], [3.508, 5.091, 22.928], [6.852, 8.683, 19.235], [5.26, -0.485, 21.112], [10.507, 3.649, 21.404], [8.759, 4.768, 21.108], [7.011, -0.162, 22.926], [1.569, 0.659, 17.166], [8.876, 7.149, 18.901], [5.259, 6.237, 22.5], [3.552, 4.508, 17.443], [1.752, 7.491, 20.916], [8.762, 2.242, 20.919], [10.674, 6.074, 19.05], [3.464, 6.072, 18.93], [7.042, 0.815, 19.044], [1.759, -0.482, 21.111], [3.506, 3.65, 21.406], [5.258, 4.765, 21.113], [1.671, 1.859, 18.897], [7.028, 3.383, 19.255], [7.011, 2.279, 22.874], [3.49, 0.88, 18.822], [8.762, -0.482, 21.108], [8.704, 8.521, 17.495], [1.763, 5.797, 16.99], [1.758, 2.24, 20.924], [3.505, 7.53, 22.868], [7.009, 5.09, 22.927], [8.762, 0.985, 22.502], [7.009, 3.651, 21.403], [6.965, 4.826, 17.333], [5.261, 7.49, 20.916], [1.73, 3.219, 17.454], [10.203, 9.18, 15.596], [6.995, -0.62, 17.538], [5.39, 3.432, 17.253], [9.016, 5.898, 17.242], [10.39, 0.824, 19.02], [8.761, 6.237, 22.499], [8.679, 0.641, 17.038], [10.505, 2.277, 22.878], [10.476, -0.674, 17.468], [3.518, -0.388, 17.251], [1.756, 6.238, 22.501], [3.599, 3.374, 19.215], [10.506, 5.086, 22.928], [10.51, 8.899, 21.402], [10.509, -0.166, 22.929], [1.757, 4.766, 21.112], [5.153, 7.303, 18.804], [1.914, 8.66, 17.192], [3.538, 8.626, 19.247], [10.569, 4.587, 17.603], [3.509, 2.28, 22.879], [1.759, 0.984, 22.506], [0.624, 1.596, 11.994], [9.012, 7.279, 15.553], [1.608, 5.356, 14.831], [5.065, 3.218, 12.876], [10.473, 1.393, 14.801], [7.18, 5.771, 15.505], [5.655, 7.313, 15.431], [7.002, 6.169, 18.82], [5.143, 1.415, 14.071], [10.435, 3.362, 19.251], [5.101, 5.965, 17.075], [1.831, 2.072, 15.501], [10.581, 8.603, 19.192], [8.737, -0.301, 14.328], [10.609, 4.063, 15.505], [1.544, 8.948, 14.353], [8.9, 2.532, 15.303], [3.835, 7.565, 14.343], [5.182, 8.593, 17.149]]}, "run_times": ["melt and quench of 2 cells with the learned potential PET-MAD, 64 runs (163 atoms): 2,431 to 6,362 s each on 4 vCPUs (AMD EPYC, Intel Xeon).", "r²SCAN relaxation, 128 runs (163 atoms): 152 to 1,458 s each on 16 vCPUs (AMD EPYC, Intel Xeon).", "HSE06 single point, 4 runs (163 atoms): 861 to 1,273 s each on 16 vCPUs (AMD EPYC, Intel Xeon)."]}